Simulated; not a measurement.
{"formula": "Ti3VIn2N2", "space_group": "P3m1", "property": "orbital make-up of the electronic states", "method": {"name": "r²SCAN, with Löwdin's projections of the states", "program": "our DFT code", "known_error": "In our tests on 61 crystals, our DFT code and VASP agreed within 0.05 eV on a centre and 1 point on a share nine times in ten, but another choice of orbitals often changes a share by 10 to 60% of itself, and typically moves a centre by 0.1 eV, or by 0.3 for an early metal's d and 0.7 for a metal's p."}, "notes": ["Our DFT code projects the states on free atoms' orbitals, made orthogonal by Löwdin's method, and our own script averages over energy, so counts and shares are approximate.", "A shell's centre is the mean energy of the middle 80% of its filled states, over all its element's atoms, and its marks are the means around their 10% and 90% points. Its count includes its share of the bonds, so a formally empty shell has one too.", "What a shell has below the lowest energy that is counted, as in the 2s bands of N, O and F, is left out, so its count can be short.", "Energies are from the Fermi level, and states are counted down to −12 eV, or −17 for In 5s. A shell may have gaps between its marks, so its centre is a mean and needn't be a level. Weight in a distant band can pull a mark far out, and the centre too.", "Densities of states are of both spins, and are converged to about 5%, except beside narrow peaks and in dips. Those at the Fermi level are averaged over about 0.1 eV, so beside a steep edge they take in its tail.", "The rest of the states lies in shells that aren't named, such as most elements' outer s, or in no orbital, as between the atoms. Most metals' empty p shells aren't projected on, so their neighbours' counts and shares take in part of that weight.", "These states are calculated without spin–orbit coupling, which would split In 5p.", "The remaining notes are on the crystal's structure and ground state.", "r²SCAN can give a metal moments that are too large, or that the real one lacks, and can choose the wrong order."], "caution": "The crystal's structure or ground state is in some doubt; see the notes after the results.", "values": {"filled_shells": {"Ti 3d": {"electrons_per_atom": 2.7, "centre_eV": -2.54, "lower_mark_eV": -6.1, "upper_mark_eV": -0.3}, "V 3d": {"electrons_per_atom": 3.7, "centre_eV": -2.27, "lower_mark_eV": -6.0, "upper_mark_eV": -0.4}, "In 5s": {"electrons_per_atom": 1.1, "centre_eV": -6.07, "lower_mark_eV": -9.4, "upper_mark_eV": -2.4}, "In 5p": {"electrons_per_atom": 2.3, "centre_eV": -3.43, "lower_mark_eV": -7.7, "upper_mark_eV": -1.3}, "N 2p": {"electrons_per_atom": 4.1, "centre_eV": -5.77, "lower_mark_eV": -6.9, "upper_mark_eV": -4.7}}, "states_at_the_fermi_level_per_eV_per_atom": 0.46, "mean_states_per_eV_per_atom_in_ranges_from_the_fermi_level": {"−1.5 to 0 eV": 0.44, "−0.3 to 0 eV": 0.47, "0 to 0.3 eV": 0.47, "0 to 1.5 eV": 0.77}, "shares_at_the_fermi_level_percent": {"Ti 3d": 67, "V 3d": 19, "In 5p": 7, "N 2p": 3, "In 5s": 1, "the rest": 4}, "states_at_the_fermi_level_per_eV_per_atom_of_its_element": {"Ti 3d": 0.81, "V 3d": 0.69, "In 5s": 0.013, "In 5p": 0.13, "N 2p": 0.047}}, "structure": {"cell": {"a": 3.052, "c": 13.914}, "sites": [["Ti", "1a", 0, 0, 0], ["Ti", "1a", 0, 0, 0.3444], ["Ti", "1b", "1/3", "2/3", 0.5071], ["V", "1b", "1/3", "2/3", 0.8455], ["In", "1a", 0, 0, 0.6792], ["In", "1b", "1/3", "2/3", 0.1725], ["N", "1c", "2/3", "1/3", 0.4255], ["N", "1c", "2/3", "1/3", 0.922]], "relaxed_in": "r²SCAN", "starting_structure": "a calculated one from the Open Quantum Materials Database"}, "ground_state": {"method": "r²SCAN", "program": "our DFT code", "energy_above_hull_meV_per_atom": 38, "magnetic_order": "antiferromagnetic"}, "notes_on_the_results": {"notes": ["Within 1.5 eV of the Fermi level the density of states, per eV and atom and averaged over about 0.1 eV, is highest (1.01) at +1.25 eV. Within 1.5 eV of the Fermi level it is lowest (0.33) at −0.80 eV.", "The remaining notes are on the crystal's structure and ground state.", "A non-collinear magnetic order, of which none was calculated, is likely to be lower.", "Against the structure on which the magnetic orders were first compared, the lowest one's relaxation strains the crystal by up to 1.1%."]}, "run_times": {"this_property": ["Our DFT code, r²SCAN single point with density of states (16 atoms, 252 k-points, 1,365-point k-mesh for the density of states, spin-polarised): 2.8 min on 16 vCPUs (AMD EPYC)."]}}